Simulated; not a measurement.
{"material": "Pmmn Ag₃Sn(100) on Fm-3m YB₁₂(111)", "family": "joints between two conductors", "design": {"substrate": "YB12", "film": "Ag3Sn", "fit": 1}, "method": "One abrupt interface between two stoichiometric slabs in vacuum, at 0 K, with the film strained to the substrate. Indices are on the axes of each space group's standard setting. Each crystal was relaxed beforehand in r²SCAN+rVV10 in VASP. The learned potential PET-MAD ranked its faces and endings, and with D3 chose the arrangement, and but for magnetic metals and some other magnets set the film's thinning and inner displacements and each slab's far face, which DFT holds as they are. r²SCAN+rVV10 in our DFT code (PAW, 480 eV, dipole correction) relaxed up to 6 Å on each side of the interface, and the same atoms of each slab alone, for up to three pairs of endings. The values are those of the pair with the highest work of separation less the cost of its two cuts, which is the potential's less what the bare slabs gain in DFT. That pair's bare substrate is then looked up in a table, made once beforehand, of the slabs that this library's calculations relaxed for the same cut of that face. The lowest in the same cell and on the same k-mesh is taken, unless one on another mesh, or in a smaller cell that tiles this one, is clearly lower. Any with more paired anions is passed over. The table's slab is run as it stands, in this cell and on this k-mesh, and here it's 0.66 J/m² lower than the search's own. So the work of separation, the substrate's bare levels and the contact potential are that slab's. The bare film is the search's own, and may not be its lowest.", "check_against_measurements": {"summary": "The works were compared with published values for 30 pairs. The 6 pairs of solid elements, whose values rest on estimated surface energies, were 0.27 J/m² off (root mean square), but the 24 of a metal on a carbide, nitride or boride, mostly measured as liquid drops and then raised by 28% (the median by which the solid metals' calculated surface energies exceed their liquids' measured surface tensions), were 1.3 J/m² too high on average, and their differences hardly beat predicting none (1.15 against 1.26 J/m²). The work functions of 41 faces, nearly all of elements, were 0.31 eV off, and 0.11 eV too low on average. Works between other compounds, and the distance, are unchecked. About a fifth of the library was added after this comparison: most of its magnets, ordered alloys and semimetals, every crystal of over 24 atoms, and those with Pr, Nd or a noble gas.", "properties": {"work of separation": {"bar": "missed, with an error in a change of 1.18 J/m², against a bar of 0.45 and 1.44 for predicting no change", "least_change_taken_as_resolved": "1.45 J/m²"}, "contact potential": {"bar": "missed, with an error in a change of 0.41 eV, against a bar of 0.30 and 0.82 for predicting no change", "least_change_taken_as_resolved": "0.45 eV"}}}, "warnings": ["Nothing tests how far the two crystals would react in time, or whether this interface could be grown. Other faces, endings or oxygen contents can give very different values."], "caution": "Some of these results are doubtful; see the notes after them.", "substrate": {"formula": "YB12", "space_group": "Fm-3m", "lattice_lengths_A": [7.488, 7.488, 7.488], "face": "(111)", "cells_in_the_ending": 1, "outer_planes_before_relaxing": "B₆, B₃ at 1.5 Å, Y at 2.2 Å, B₃ at 2.9 Å", "on_the_relaxed_bare_face": "each element's outermost atom lies at a depth of 0.0 Å for B and 2.3 Å for Y", "bare_work_function_eV": 5.21}, "film": {"formula": "Ag3Sn", "space_group": "Pmmn", "lattice_lengths_A": [4.764, 6.022, 5.165], "face": "(100)", "cells_in_the_ending": 1, "outer_planes_before_relaxing": "Ag₃Sn, Ag₃Sn at 2.4 Å", "on_the_relaxed_bare_face": "each element's outermost atom lies at a depth of 0.0 Å for Sn and 0.2 Å for Ag", "note": "The lattice lengths are the unstrained crystal's, and the bare levels the strained film's.", "bare_work_function_eV": 4.52}, "fit": "3 cells of Ag₃Sn(100) on 4 of YB₁₂(111), with [001] along [10-1], in 97.1 Å² and 216 atoms; the film is strained by +2.5% and +1.5% in the plane and −1.8% along its normal", "values": {"work_of_separation_J_per_m2": 1.63, "shortest_distance_across_A": 2.51, "contact_potential_eV": -0.68}, "standard_errors": {}, "definitions": {"work_of_separation_J_per_m2": "The energy to part the interface into two relaxed slabs, with the film still strained.", "shortest_distance_across_A": "The shortest distance between an atom of the substrate and one of the film.", "contact_potential_eV": "The film's work function less the substrate's, on the bare faces that join."}, "search": ["the learned potential PET-MAD, with D3's dispersion, relaxed 32 placings of 2 pairs of endings, and has a work of separation of 2.56 J/m² for this one, against its own bare slabs", "YB₁₂ ends, before relaxing and in one cell of its face, in B₆, B₃ at 1.5 Å, Y at 2.2 Å, B₃ at 2.9 Å", "Ag₃Sn ends, before relaxing and in one cell of its face, in Ag₃Sn, Ag₃Sn at 2.4 Å"], "other_endings": ["with YB₁₂ ending in B₃, Y at 0.7 Å, B₃ at 1.4 Å, B₆ at 2.9 Å, the search's own cells rank 0.49 J/m² behind in the same DFT, and that pair was taken no further"], "bonding": "shortest distance across 2.51 Å (Sn–B, the film's atom first); contacts within 1.17 times their covalent radii and 0.7 Å of both atoms' shortest: Sn–B 13.4 per nm² at 2.51–2.60 Å, Ag–B 39.1 per nm² at 2.51–2.63 Å", "structure": {"cell_A": [[5.295, 0.0, 0.0], [0.0, 18.341, 0.0], [0.0, 0.0, 35.84]], "symbols": "B B B Y B B B B B B B B B B B B Y B B B B B B B B B B B B Y B B B B B B B B B B B B Y B B B B B B B B B B B B Y B B B B B B B B B B B B Y B B B B B B B B B B B B Y B B B B B B B B B B B B Y B B B B B B B B B B B B Y B B B B B B B B B B B B Y B B B B B B B B B B B B Y B B B B B B B B B B B B Y B B B B B B B B B Ag Ag Ag Sn Ag Ag Ag Sn Ag Ag Ag Sn Ag Ag Ag Sn Ag Ag Ag Sn Ag Ag Ag Sn Ag Ag Ag Sn Ag Ag Ag Sn Ag Ag Ag Sn Ag Ag Ag Sn Ag Ag Ag Sn Ag Ag Ag Sn Ag Ag Ag Sn Ag Ag Ag Sn Ag Ag Ag Sn", "substrate_atoms": 156, "positions_from_the_learned_potential_A": [[1.85, 2.0, 6.55], [2.65, 0.61, 6.54], [3.45, 1.99, 6.55], [5.29, 0.0, 7.06], [0.87, 2.57, 7.76], [5.29, 4.06, 7.75], [4.43, 2.56, 7.76], [3.5, 3.06, 9.21], [1.79, 3.06, 9.22], [4.4, 1.5, 9.21], [3.54, 0.02, 9.21], [0.89, 1.51, 9.21], [1.75, 0.02, 9.21], [4.4, 3.57, 10.67], [5.29, 2.03, 10.67], [0.89, 3.57, 10.67], [2.65, 1.53, 11.35], [3.54, 4.07, 12.05], [0.0, 1.03, 12.05], [1.75, 4.07, 12.05], [3.51, -0.0, 13.51], [1.79, -0.0, 13.51], [1.75, 3.04, 13.51], [0.89, 1.55, 13.51], [3.54, 3.04, 13.51], [4.4, 1.55, 13.51], [4.41, 0.51, 14.96], [2.65, 3.56, 14.96], [0.89, 0.51, 14.96], [0.0, 3.05, 15.7], [3.54, 1.01, 16.34], [2.65, 2.56, 16.35], [1.76, 1.01, 16.34], [0.86, 1.53, 17.83], [4.43, 1.53, 17.82], [4.41, 4.58, 17.83], [3.54, 3.07, 17.82], [0.88, 4.57, 17.83], [1.75, 3.07, 17.82], [4.5, 6.58, 6.55], [5.29, 5.2, 6.54], [0.8, 6.58, 6.55], [2.64, 4.59, 7.06], [3.51, 7.15, 7.76], [2.64, 8.65, 7.75], [1.78, 7.14, 7.76], [0.86, 7.64, 9.21], [4.44, 7.64, 9.22], [1.75, 6.09, 9.21], [0.9, 4.6, 9.21], [3.54, 6.09, 9.21], [4.39, 4.6, 9.21], [1.76, 8.16, 10.67], [2.65, 6.61, 10.67], [3.54, 8.16, 10.67], [0.0, 6.11, 11.35], [0.89, 8.65, 12.05], [2.65, 5.62, 12.05], [4.4, 8.65, 12.05], [0.86, 4.59, 13.51], [4.44, 4.59, 13.51], [4.4, 7.62, 13.51], [3.54, 6.13, 13.51], [0.89, 7.62, 13.51], [1.75, 6.13, 13.51], [1.76, 5.1, 14.96], [0.0, 8.14, 14.96], [3.54, 5.1, 14.96], [2.65, 7.64, 15.7], [0.89, 5.59, 16.35], [5.29, 7.15, 16.35], [4.4, 5.59, 16.35], [3.51, 6.12, 17.82], [1.77, 6.13, 17.82], [1.74, 9.16, 17.81], [0.89, 7.66, 17.84], [3.54, 9.16, 17.82], [4.4, 7.66, 17.84], [1.85, 11.17, 6.55], [2.65, 9.79, 6.54], [3.45, 11.16, 6.55], [5.29, 9.17, 7.06], [0.87, 11.74, 7.76], [5.29, 13.23, 7.75], [4.43, 11.73, 7.76], [3.5, 12.23, 9.21], [1.79, 12.23, 9.22], [4.4, 10.68, 9.21], [3.54, 9.19, 9.21], [0.89, 10.68, 9.21], [1.75, 9.19, 9.21], [4.4, 12.74, 10.67], [5.29, 11.2, 10.67], [0.89, 12.74, 10.67], [2.65, 10.7, 11.35], [3.54, 13.24, 12.05], [0.0, 10.2, 12.05], [1.75, 13.24, 12.05], [3.51, 9.17, 13.51], [1.79, 9.17, 13.51], [1.75, 12.21, 13.51], [0.89, 10.72, 13.51], [3.54, 12.21, 13.51], [4.4, 10.72, 13.51], [4.4, 9.68, 14.96], [2.65, 12.73, 14.96], [0.88, 9.69, 14.96], [0.0, 12.23, 15.69], [3.54, 10.18, 16.34], [2.66, 11.73, 16.33], [1.75, 10.2, 16.34], [0.85, 10.69, 17.83], [4.42, 10.69, 17.83], [4.39, 13.74, 17.84], [3.53, 12.25, 17.81], [0.88, 13.74, 17.83], [1.75, 12.24, 17.79], [4.5, 15.75, 6.55], [5.29, 14.37, 6.54], [0.8, 15.75, 6.55], [2.64, 13.76, 7.06], [3.51, 16.32, 7.76], [2.64, 17.82, 7.75], [1.78, 16.31, 7.76], [0.86, 16.81, 9.21], [4.44, 16.81, 9.22], [1.75, 15.26, 9.21], [0.9, 13.78, 9.21], [3.54, 15.26, 9.21], [4.39, 13.78, 9.21], [1.76, 17.33, 10.67], [2.65, 15.78, 10.67], [3.54, 17.33, 10.67], [0.0, 15.28, 11.35], [0.89, 17.82, 12.05], [2.65, 14.79, 12.05], [4.4, 17.82, 12.05], [0.86, 13.76, 13.51], [4.44, 13.76, 13.51], [4.4, 16.79, 13.51], [3.54, 15.31, 13.51], [0.89, 16.79, 13.51], [1.75, 15.31, 13.51], [1.76, 14.26, 14.96], [0.0, 17.31, 14.96], [3.54, 14.27, 14.96], [2.65, 16.81, 15.7], [0.89, 14.76, 16.34], [0.0, 16.3, 16.34], [4.41, 14.76, 16.34], [3.51, 15.28, 17.8], [1.78, 15.28, 17.8], [1.74, 18.33, 17.81], [0.88, 16.83, 17.82], [3.54, 18.32, 17.81], [4.4, 16.83, 17.8], [2.68, 7.71, 29.04], [5.26, 6.15, 29.04], [5.26, 9.28, 29.04], [2.66, 10.77, 29.3], [0.87, 10.77, 26.74], [3.49, 6.13, 26.75], [3.49, 9.29, 26.75], [0.83, 7.71, 26.75], [2.66, 7.71, 24.4], [5.24, 6.19, 24.4], [5.24, 9.23, 24.4], [2.62, 10.77, 24.4], [0.77, 10.75, 22.01], [3.56, 6.12, 22.06], [3.53, 9.27, 22.06], [0.79, 7.7, 22.08], [2.61, 7.66, 19.94], [5.25, 6.19, 19.58], [5.25, 9.13, 19.68], [2.63, 10.74, 19.58], [2.68, 1.6, 29.04], [5.26, 0.03, 29.04], [5.26, 3.16, 29.04], [2.66, 4.66, 29.3], [0.87, 4.66, 26.74], [3.49, 0.02, 26.75], [3.49, 3.18, 26.75], [0.83, 1.6, 26.75], [2.66, 1.6, 24.4], [5.24, 0.07, 24.4], [5.24, 3.12, 24.4], [2.62, 4.65, 24.4], [0.8, 4.69, 22.04], [3.54, 0.18, 22.08], [3.46, 3.13, 22.07], [0.92, 1.52, 22.08], [2.64, 1.55, 19.55], [5.24, 0.07, 19.66], [5.26, 2.99, 19.94], [2.63, 4.6, 19.61], [2.68, 13.82, 29.04], [5.26, 12.26, 29.04], [5.26, 15.39, 29.04], [2.66, 16.88, 29.3], [0.87, 16.88, 26.74], [3.49, 12.24, 26.75], [3.49, 15.41, 26.75], [0.83, 13.83, 26.75], [2.66, 13.82, 24.4], [5.24, 12.3, 24.4], [5.24, 15.35, 24.4], [2.62, 16.88, 24.4], [0.64, 16.88, 22.06], [3.46, 12.25, 22.06], [3.57, 15.23, 22.06], [0.93, 13.91, 22.1], [2.62, 13.85, 19.64], [5.24, 12.53, 19.93], [5.22, 15.37, 19.55], [2.58, 16.9, 19.88]], "relaxed_positions_A": [[1.85, 2.0, 6.55], [2.65, 0.61, 6.54], [3.45, 1.99, 6.55], [5.29, 0.0, 7.06], [0.87, 2.57, 7.76], [5.29, 4.06, 7.75], [4.43, 2.56, 7.76], [3.5, 3.06, 9.21], [1.79, 3.06, 9.22], [4.4, 1.5, 9.21], [3.54, 0.02, 9.21], [0.89, 1.51, 9.21], [1.75, 0.02, 9.21], [4.4, 3.57, 10.67], [5.29, 2.03, 10.67], [0.89, 3.57, 10.67], [2.65, 1.53, 11.35], [3.54, 4.07, 12.05], [0.0, 1.03, 12.05], [1.75, 4.07, 12.05], [3.51, 0.0, 13.51], [1.79, 0.0, 13.51], [1.75, 3.04, 13.51], [0.89, 1.55, 13.51], [3.54, 3.04, 13.51], [4.4, 1.55, 13.51], [4.4, 0.51, 14.97], [2.65, 3.55, 14.98], [0.89, 0.51, 14.97], [-0.0, 3.07, 15.72], [3.53, 1.01, 16.34], [2.65, 2.55, 16.37], [1.77, 1.01, 16.34], [0.85, 1.57, 17.8], [4.43, 1.57, 17.79], [4.43, 4.58, 17.85], [3.53, 3.09, 17.86], [0.86, 4.59, 17.87], [1.76, 3.08, 17.85], [4.5, 6.58, 6.55], [5.29, 5.2, 6.54], [0.8, 6.58, 6.55], [2.64, 4.59, 7.06], [3.51, 7.15, 7.76], [2.64, 8.65, 7.75], [1.78, 7.14, 7.76], [0.86, 7.64, 9.21], [4.44, 7.64, 9.22], [1.75, 6.09, 9.21], [0.9, 4.6, 9.21], [3.54, 6.09, 9.21], [4.39, 4.6, 9.21], [1.76, 8.16, 10.67], [2.65, 6.61, 10.67], [3.54, 8.16, 10.67], [0.0, 6.11, 11.35], [0.89, 8.65, 12.05], [2.65, 5.62, 12.05], [4.4, 8.65, 12.05], [0.86, 4.59, 13.51], [4.44, 4.59, 13.51], [4.4, 7.62, 13.51], [3.54, 6.13, 13.51], [0.89, 7.62, 13.51], [1.75, 6.13, 13.51], [1.75, 5.1, 14.98], [0.0, 8.14, 14.97], [3.54, 5.1, 14.97], [2.65, 7.65, 15.73], [0.88, 5.6, 16.36], [5.29, 7.15, 16.37], [4.41, 5.6, 16.36], [3.52, 6.15, 17.84], [1.77, 6.16, 17.83], [1.76, 9.16, 17.82], [0.91, 7.67, 17.86], [3.53, 9.17, 17.83], [4.39, 7.67, 17.86], [1.85, 11.17, 6.55], [2.65, 9.79, 6.54], [3.45, 11.16, 6.55], [5.29, 9.17, 7.06], [0.87, 11.74, 7.76], [5.29, 13.23, 7.75], [4.43, 11.73, 7.76], [3.5, 12.23, 9.21], [1.79, 12.23, 9.22], [4.4, 10.68, 9.21], [3.54, 9.19, 9.21], [0.89, 10.68, 9.21], [1.75, 9.19, 9.21], [4.4, 12.74, 10.67], [5.29, 11.2, 10.67], [0.89, 12.74, 10.67], [2.65, 10.7, 11.35], [3.54, 13.24, 12.05], [0.0, 10.2, 12.05], [1.75, 13.24, 12.05], [3.51, 9.17, 13.51], [1.79, 9.17, 13.51], [1.75, 12.21, 13.51], [0.89, 10.72, 13.51], [3.54, 12.21, 13.51], [4.4, 10.72, 13.51], [4.4, 9.68, 14.97], [2.65, 12.73, 14.97], [0.89, 9.69, 14.97], [-0.0, 12.23, 15.72], [3.53, 10.19, 16.34], [2.65, 11.73, 16.35], [1.76, 10.2, 16.34], [0.86, 10.73, 17.81], [4.43, 10.72, 17.81], [4.43, 13.75, 17.85], [3.53, 12.27, 17.83], [0.86, 13.75, 17.86], [1.75, 12.26, 17.83], [4.5, 15.75, 6.55], [5.29, 14.37, 6.54], [0.8, 15.75, 6.55], [2.64, 13.76, 7.06], [3.51, 16.32, 7.76], [2.64, 17.82, 7.75], [1.78, 16.31, 7.76], [0.86, 16.81, 9.21], [4.44, 16.81, 9.22], [1.75, 15.26, 9.21], [0.9, 13.78, 9.21], [3.54, 15.26, 9.21], [4.39, 13.78, 9.21], [1.76, 17.33, 10.67], [2.65, 15.78, 10.67], [3.54, 17.33, 10.67], [0.0, 15.28, 11.35], [0.89, 17.82, 12.05], [2.65, 14.79, 12.05], [4.4, 17.82, 12.05], [0.86, 13.76, 13.51], [4.44, 13.76, 13.51], [4.4, 16.79, 13.51], [3.54, 15.31, 13.51], [0.89, 16.79, 13.51], [1.75, 15.31, 13.51], [1.75, 14.27, 14.97], [0.01, 17.31, 14.97], [3.54, 14.28, 14.97], [2.65, 16.82, 15.7], [0.88, 14.77, 16.36], [0.01, 16.31, 16.36], [4.41, 14.78, 16.36], [3.5, 15.32, 17.82], [1.78, 15.32, 17.81], [1.76, 18.35, 17.84], [0.89, 16.85, 17.86], [3.52, 18.34, 17.84], [4.39, 16.85, 17.84], [2.71, 7.71, 29.09], [5.28, 6.15, 29.09], [5.29, 9.28, 29.09], [2.68, 10.77, 29.35], [0.9, 10.77, 26.79], [3.52, 6.13, 26.8], [3.52, 9.29, 26.8], [0.85, 7.71, 26.8], [2.69, 7.71, 24.45], [5.26, 6.19, 24.45], [5.27, 9.23, 24.46], [2.65, 10.77, 24.45], [0.83, 10.75, 22.08], [3.6, 6.12, 22.12], [3.59, 9.31, 22.11], [0.83, 7.71, 22.11], [2.69, 7.69, 20.0], [5.29, 6.21, 19.71], [5.3, 9.2, 19.71], [2.65, 10.74, 19.61], [2.71, 1.6, 29.09], [5.28, 0.03, 29.09], [5.29, 3.16, 29.09], [2.68, 4.66, 29.35], [0.9, 4.66, 26.79], [3.52, 0.02, 26.8], [3.52, 3.18, 26.8], [0.85, 1.6, 26.8], [2.69, 1.6, 24.45], [5.26, 0.07, 24.45], [5.27, 3.12, 24.46], [2.65, 4.65, 24.45], [0.82, 4.68, 22.09], [3.57, 0.14, 22.09], [3.49, 3.13, 22.12], [0.93, 1.53, 22.14], [2.65, 1.61, 19.69], [5.27, 0.08, 19.71], [5.27, 2.97, 19.96], [2.65, 4.63, 19.64], [2.71, 13.82, 29.09], [5.28, 12.26, 29.09], [5.29, 15.39, 29.09], [2.68, 16.88, 29.35], [0.9, 16.88, 26.79], [3.52, 12.24, 26.8], [3.52, 15.41, 26.8], [0.85, 13.83, 26.8], [2.69, 13.82, 24.45], [5.26, 12.3, 24.45], [5.27, 15.35, 24.46], [2.65, 16.88, 24.45], [0.71, 16.88, 22.09], [3.48, 12.27, 22.12], [3.58, 15.28, 22.1], [0.92, 13.9, 22.14], [2.64, 13.8, 19.73], [5.26, 12.46, 19.98], [5.26, 15.34, 19.7], [2.62, 16.88, 19.82]], "largest_force_eV_per_A": 0.025}, "notes_on_the_results": {"warnings": ["The method joins the film to the table's slab again only where under 0.5 J/m² of work is left, so this joined cell is the search's own, and may not be the lowest. A lower one would have a higher work, and could have another line-up and dipole.", "The comparison with measurements had each search's own bare slabs and joined cell, so it doesn't test a work that is found this way."]}, "run_times": ["structure search with the learned potential PET-MAD and D3 (216 atoms): 565 s on 16 vCPUs (AMD EPYC).", "r²SCAN+rVV10 relaxation of a slab in our DFT code, 5 runs (60 to 216 atoms): 92 to 1,000 s each on 16 vCPUs (AMD EPYC, Intel Xeon).", "r²SCAN+rVV10 single point of a slab in our DFT code, 5 runs (60 to 216 atoms): 51 to 388 s each on 16 vCPUs (AMD EPYC, Intel Xeon).", "r²SCAN+rVV10 single point of the table's slab in our DFT code (156 atoms): 71 s on 16 vCPUs (Intel Xeon)."]}